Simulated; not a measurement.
{"formula": "La2NiMnO6", "space_group": "C2/m", "property": "magnetic ground state among collinear orders", "method": {"name": "r²SCAN+U (U = 2.4 eV on Ni and 1.7 eV on Mn)", "program": "dft", "known_error": "On oxides and halides with a U in our tests, it told rightly whether a magnet has a net moment or is an antiferromagnet in 158 of 184, missed measured ordered moments by 0.3 μB on average, and gave an order to 10 of 11 that really have none. Its competing phases and elements may have used any of our builds. Put on one zero, their energies agreed within 0.13 meV per atom in nine of ten, but about one magnetic run in fifty ended in another state."}, "notes": ["The moments are spins alone, and a site's is that within a sphere whose radius is about 0.4 of its atom's shortest bond.", "In our tests on oxides, the gap in r²SCAN with a U missed measured ones by 0.5 eV on average, and was about as often too wide as too narrow."], "caution": "Some of these results are doubtful; see the notes after them.", "values": {"magnetic_order": "ferromagnetic", "kind_of_order_is_decided_in_this_method": true, "net_moment_μB_per_formula_unit": 5.0, "magnetisation_T": 0.5, "site_moments_μB": {"Ni": 1.64, "Mn": 2.73}, "list_of_orders": [{"order": "parallel spins", "energy_meV_per_magnetic_atom": 0}, {"order": "spins opposed in half of the Mn–Ni pairs at 3.86 Å, none at 3.88 Å and half of the Ni–Ni pairs at 5.47 Å", "energy_meV_per_magnetic_atom": 13.3}, {"order": "spins opposed in all of the Mn–Ni pairs at 3.86 Å, none at 3.88 Å and all of the Ni–Ni pairs at 5.47 Å", "energy_meV_per_magnetic_atom": 31}, {"order": "Mn opposed to Ni (spins opposed in all of the Mn–Ni pairs at 3.86 Å, all at 3.88 Å and none of the Ni–Ni pairs at 5.47 Å)", "energy_meV_per_magnetic_atom": 108}]}, "measured": ["Measured on La2MnNiO6 (P21/c): net moment 0.495 μB/atom (roughly, at 5 K, from the saturation magnetisation, on a polycrystal).", "Measured on La2NiMnO6 (double perovskite): ordered moment 1.9 μB (ceramic, for Ni, neutron diffraction).", "Measured on La2NiMnO6 (double perovskite): ordered moment 3 μB (ceramic, for Mn, neutron diffraction).", "Measured on La2MnNiO6 (P21/c): saturation moment per atom 0.42 μB (polycrystal, magnetization at 5 K).", "Measured on La2MnNiO6 (cation-ordered double perovskite, P21/c): saturation moment per atom 0.45 μB (powder, 5 K, magnetometry).", "Measured on La2NiMnO6 (double perovskite, P21/c): saturation moment per atom 0.496 μB (ceramic, low temperature).", "Measured on La2MnNiO6 (P21/c): saturation moment per atom 0.439 μB (polycrystal, 5 K, magnetization up to 5 T)."], "structure": {"cell": {"a": 9.476, "b": 5.45, "c": 5.533, "beta": 125.46}, "sites": [["La", "4i", 0.2501, 0, 0.745], ["Ni", "2a", 0, 0, 0], ["Mn", "2d", 0, 0.5, 0.5], ["O", "4i", 0.2585, 0, 0.1876], ["O", "8j", 0.0386, 0.2564, 0.298]], "relaxed_in": "r²SCAN+U (U = 2.4 eV on Ni and 1.7 eV on Mn)", "starting_structure": "a calculated one from the Open Quantum Materials Database"}, "ground_state": {"method": "r²SCAN+U", "program": "dft", "energy_above_hull_meV_per_atom": 0}, "notes_on_the_results": {"notes": ["By their coarse meshes of k-points, the list's energies can be several meV off.", "The pairs that O bridges at over 140° are Mn–O–Ni at 3.86 Å (157°) and 3.88 Å (163°).", "This is the lowest state found from 11 collinear starts. The list's distances and energies, per Ni or Mn atom, are from rougher runs with fewer k-points, on the structure relaxed from parallel spins. With the two compared states relaxed and with the full k-points, the best other state of short period (spins opposed in all of the Mn–Ni pairs at 3.86 Å, none at 3.88 Å and all of Ni–Ni at 5.47 Å) lies 29 meV per Ni or Mn atom higher. An order that turns over less often, as with two layers up and two down, or unevenly, as with one spin in four, lies closer to parallel spins, at +12.3 meV per Ni or Mn atom with the full k-points, but isn't counted as the best other state. The list leaves out further states, from +38 up."]}}